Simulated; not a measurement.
{"formula": "CaZrV2O7", "space_group": "C2", "property": "relaxed structure and formation energy", "method": {"name": "r²SCAN+U (U = 1 eV on V)", "program": "dft", "known_error": "On oxides and halides with a U in our tests, it missed measured formation enthalpies by 0.03 eV per atom and volumes by 1% on average. Its competing phases and elements may have used any of our builds. Put on one zero, their energies agreed within 0.13 meV per atom in nine of ten, but about one magnetic run in fifty ended in another state."}, "notes": ["The hull is built from a list of measured and predicted phases of these elements, in the same method. Most of those were relaxed by a learned potential and then loosely by DFT, which in a few left the potential's cell as it was.", "The energies of the metals with a U, and of O₂, F₂ and Cl₂, each have a shift that is fitted to measured formation enthalpies.", "A label such as O1 counts that element's sites, in the structure's order.", "Our list of phases has no other structure of this formula, so none was compared.", "In our tests on six oxides and oxyhalides of Ti or V with one d electron, the gap in r²SCAN with a U was 0.1 to 0.7 eV too narrow in three, but about 0.8 too wide in the three whose measured gaps are only 0.1 to 0.2 eV.", "r²SCAN+U can choose the wrong magnetic order, or give one to a crystal that really has none.", "A U can give moments to a compound with one d electron that really has none, as it does the metal SrVO₃, and VO₂, whose ions really pair."], "caution": "Some of these results are doubtful; see the notes after them.", "structure": {"cell": {"a": 6.618, "b": 9.144, "c": 5.087, "beta": 100.35}, "sites": [["Ca", "2a", 0, 0, 0], ["Zr", "2a", 0, 0.6185, 0], ["V", "4c", 0.2434, 0.3058, 0.4042], ["O", "2b", 0, 0.2854, 0.5], ["O", "4c", 0.0838, 0.7973, 0.2754], ["O", "4c", 0.2049, 0.4712, 0.2105], ["O", "4c", 0.247, 0.6443, 0.7958]], "relaxed_in": "r²SCAN+U (U = 1 eV on V)", "before_relaxation": {"source": "a calculated one from the Open Quantum Materials Database", "space_group": "C2", "cell": {"a": 6.92, "b": 8.811, "c": 5.048, "beta": 99.71}, "sites": [["Ca", "2a", 0, 0, 0], ["Zr", "2a", 0, 0.5982, 0], ["V", "4c", 0.2341, 0.2846, 0.4263], ["O", "2b", 0, 0.213, 0.5], ["O", "4c", 0.102, 0.7877, 0.2585], ["O", "4c", 0.1985, 0.4492, 0.2126], ["O", "4c", 0.2316, 0.6234, 0.7884]]}}, "values": {"formation_energy_eV_per_atom": -3.002, "energy_above_hull_meV_per_atom": 92, "band_gap_eV": 0.76, "gap_is_direct": false, "least_direct_gap_eV": 0.95, "density_g_per_cm3": 3.79, "volume_Å3_per_atom": 13.76, "magnetic_order": "ferromagnetic", "kind_of_order_is_decided_in_this_method": false, "net_moment_μB_per_formula_unit": 2.0, "dimensions_of_bonding": 3, "is_polar": true, "nearest_neighbours_Å": {"V–O": 1.77, "Zr–O": 2.07, "Ca–O": 2.24}, "neighbours": {"Ca": "6 O (2 at 2.24, 2 at 2.33 and 2 at 2.40 Å)", "Zr": "6 O (2 at 2.07, 2 at 2.10 and 2 at 2.16 Å)", "V": "5 O (4 at 1.77 to 1.82 and 1 at 2.46 Å)", "O1": "2 V at 1.77 Å (168° apart)", "O2": "2 V at 1.82 and 2.46 Å, 1 Zr at 2.16 Å and 1 Ca at 2.33 Å", "O3 and O4": "1 V at 1.80 Å, 1 Zr at 2.07 to 2.10 Å and 1 Ca at 2.24 to 2.40 Å"}, "shortest_distances_of_other_pairs_Å": {"V–V": 3.36, "Zr–V": 3.36, "Ca–V": 3.39, "Ca–Zr": 3.48}, "lowest_mixture_of_other_formulas": [{"formula": "CaV2O5", "space_group": "Pmmn", "share_of_atoms": 0.727, "formation_energy_eV_per_atom": -2.814, "structure_is_from": "the Materials Project"}, {"formula": "ZrO2", "space_group": "P2_1/c", "share_of_atoms": 0.273, "formation_energy_eV_per_atom": -3.841, "structure_is_from": "the Materials Project"}], "energy_above_that_mixture_meV_per_atom": 92}, "notes_on_the_results": {"notes": ["DFT reaches this structure both by itself and after a learned potential has taken the relaxation's first steps. No distortion of lower symmetry was looked for, except any that an order of spins or orbitals brings, so the crystal may be unstable against one.", "The crystal's relaxation moved far from the starting structure.", "Through its 6 O, Ca shares edges with 3 Zr and 2 V, and corners with 4 V. Through its 6 O, Zr shares edges with 3 Ca and 2 V, and corners with 4 V. Through its 5 O, V shares edges with 1 Ca, 1 Zr and 1 V, and corners with 2 Ca, 2 Zr and 1 V (V–O–V 168°).", "The formation energy is relative to fcc Ca, ω-Zr (not its usual form), V's fitted energy and O₂'s fitted energy.", "The magnetic order is undecided, since the lowest states are too close to rank with confidence.", "The gap depends on the order: in r²SCAN+U and on the same k-points, another state, with opposed spins and no net moment, has a gap that is 0.23 eV wider.", "Occupations of the d shells' natural orbitals, out of 1 for each spin, with U = 1 eV on V: V, majority 0.89, 0.39, 0.31, 0.29, 0.27 and minority 0.27, 0.26, 0.24, 0.18, 0.14.", "The electrons with a U may settle in several states, and this is the lowest that a search found in this cell.", "The band gap is indirect, from the zone-boundary point k = (0, 1, 0) to the zone-boundary point k = (0.5, 0.5, 0). Both edges of the gap belong to the majority spin. The least direct gap within one spin lies at a point near k = (0.18, 0, −0.19). Here k is in the reciprocal axes of the conventional cell."]}, "run_times": {"relaxation_and_ground_state": ["The learned potential PET-OMat, first guess at the structure, which DFT may not use (11 atoms): 10 s on 4 vCPUs (AMD EPYC).", "r²SCAN+U single point, 12 runs (11 atoms): from 8 s (36 k-points, spin-polarised, light settings) to 24 s (64 k-points, spin-polarised) on 4 vCPUs (AMD EPYC), summing to 3.5 min.", "r²SCAN+U single point, 19 runs (spin-polarised): from 10 s (11 atoms, 192 k-points, light settings) to 2.1 min (44 atoms, 80 k-points) on 16 vCPUs, summing to 9.4 min.", "r²SCAN+U search for the lowest filling of the orbitals, 3 runs (11 atoms, 3×3×3 k-mesh, spin-polarised, light settings): 12 to 85 s each on 4 vCPUs (AMD EPYC), summing to 2.5 min.", "r²SCAN+U relaxation, 2 runs (11 atoms, spin-polarised): 20 s (64 k-points, 10 steps) and 21 s (150 k-points, 7 steps) on 16 vCPUs (AMD EPYC).", "r²SCAN+U single point with band energies, 2 runs (11 atoms, 320 k-points, spin-polarised): 20 s (bands at 22 k-points) and 29 s (bands at 222 k-points) on 16 vCPUs (AMD EPYC).", "Together these used 3.3 vCPU-hours."]}}